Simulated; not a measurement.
{"material": "amorphous Mg₁O₀.₇₃N₀.₁₈ on InAlAs₂", "family": "amorphous insulators on silicon, germanium and other cubic channels", "design": {"channel": "InAlAs2", "host": "Mg", "guest": null, "share": 0.3, "nitrogen": 0.2}, "what": "one periodic stack of amorphous Mg₁O₀.₇₃N₀.₁₈ and InAlAs₂(001), with two interfaces", "formula": "Al24In24Mg98As40N20O80", "method": "A stack is periodic, with two abrupt interfaces on InAlAs₂(001), and has no native oxide, interlayer, hydrogen or fixed charge. Both of the channel's faces end in Al and In. The insulator has just enough extra anions to take the electrons of the faces' cut bonds. The channel is an unstrained, ordered cell of eight atoms, and not a random alloy. The insulator was melted and quenched between the faces by the learned potential PET-MAD, with every mass set to 25 u, under restraints that keep the channel whole, its back bonds free of anions, the anions apart and the film unpolarised. Then r²SCAN relaxed it for up to about eight steps at one k-point, with the channel's inner planes held, and lined up the two sides by the potentials at their atoms. The insulator's edges are medians over 6 cells of the glass alone, which PET-MAD quenched and r²SCAN relaxed. They are from PBE0 with 1/ε∞ of exact exchange, in one snapshot of PET-MAD's zero-point and 300 K vibrations. The channel's edges are HSE06's at r²SCAN's lattice, with the valence edge raised as spin–orbit coupling raises r²SCAN's. The code is our DFT code, but for the channel's lattice and spin–orbit shift and the glass's ε∞, which are VASP's.", "check_against_measurements": {"summary": "This method failed its check, against internal photoemission from one group on 12 channels and photoemission from seven groups on silicon. Between channels, a change in the insulator's conduction edge over the channel's valence edge was 0.68 eV off (root mean square), where 0.5 was allowed and predicting no change gives 0.70. A change of insulator was 0.69 eV off for electrons, against 0.64, and 0.87 for holes, against 0.92. Without silica, both were about twice as far off as predicting no change. Against internal photoemission, the conduction edges of insulators other than silica lay 0.5 eV too low on silicon, on average, and 0.5 eV too high on germanium. Barriers for holes were 0.7 eV too high on average, and Al₂O₃'s and HfO₂'s on silicon 0.9 to 2.3 eV too high. Nine of the alloy channels weren't compared, SiGe among them. The channel's gap, which the barrier for electrons subtracts, is unchecked, as are the density, the permittivity and the bonds.", "properties": {}}, "caveats": ["The potential feels no long-range field, and it sets where the ions near the interface end up, and so the interface's dipole. Melting eight pairs again in r²SCAN moved their mean barriers by up to 0.7 eV, and the standard errors leave that out.", "A stack has a gap if r²SCAN gives it over 0.3 eV at its one k-point. The others are averaged in, and the mean is unsound if they are the majority.", "By our own rule, a cell is partly crystallised if its cations' strongest Bragg peak is over half a perfect crystal's. Glassy ones have 0.15 to 0.4 of it, and some lie between.", "The hybrid's gaps of these glasses can miss those of real films by about 2 eV either way. Silica's is 9.9 eV against a measured 8.9 (Afanas'ev and Stesmans, 2000)."], "this_stack": {"electron_barrier_ev": 1.154, "hole_barrier_ev": 1.303, "r2scan_gap_at_one_k_point_ev": 1.424}, "mean_of_all_stacks": {"electron_barrier_ev": 0.876, "hole_barrier_ev": 1.582, "percent_with_a_gap": 100.0}, "partly_crystallised": false, "strongest_bragg_peak_of_the_cations": 0.158, "mean_atom_of_the_channel_faces": {"bonds_to_insulator_anions": 1.875, "bonds_to_insulator_cations": 0.625, "bonds_along_the_face": 0.0, "share_with_under_four_bonds": 0.125}, "largest_force_left_ev_angstrom": 0.086, "quench_ps": 13.8, "structure_from_learned_potential": {"lattice_angstrom": [[11.771, 0.0, 0.0], [0.0, 11.771, 0.0], [0.0, 0.0, 34.851]], "sites_fractional": [["Al", 0.9775, 0.9806, 0.4205], ["In", 0.2589, 0.2608, 0.4193], ["Al", 0.9701, 0.5077, 0.4237], ["In", 0.2587, 0.7727, 0.4205], ["Al", 0.4782, 0.9807, 0.4214], ["In", 0.7653, 0.2832, 0.4333], ["Al", 0.4678, 0.4729, 0.4356], ["In", 0.7586, 0.7766, 0.4214], ["As", 0.1015, 0.3782, 0.383], ["As", 0.3941, 0.1315, 0.3797], ["As", 0.1118, 0.8798, 0.3772], ["As", 0.3869, 0.6213, 0.3867], ["As", 0.6063, 0.3737, 0.3862], ["As", 0.8784, 0.1352, 0.3849], ["As", 0.6079, 0.8747, 0.3786], ["As", 0.8765, 0.6346, 0.3784], ["Al", 0.9971, 0.2483, 0.339], ["In", 0.2543, 0.0064, 0.3375], ["Al", 0.9997, 0.7512, 0.3365], ["In", 0.2474, 0.5002, 0.3404], ["Al", 0.5072, 0.2551, 0.3382], ["In", 0.7506, 0.0062, 0.339], ["Al", 0.4972, 0.7435, 0.3384], ["In", 0.7405, 0.4951, 0.3399], ["As", 0.1142, 0.125, 0.2955], ["As", 0.3858, 0.375, 0.2955], ["As", 0.1142, 0.625, 0.2955], ["As", 0.3858, 0.875, 0.2955], ["As", 0.6142, 0.125, 0.2955], ["As", 0.8858, 0.375, 0.2955], ["As", 0.6142, 0.625, 0.2955], ["As", 0.8858, 0.875, 0.2955], ["Al", 0.0, 0.0, 0.2533], ["In", 0.25, 0.25, 0.2533], ["Al", 0.0, 0.5, 0.2533], ["In", 0.25, 0.75, 0.2533], ["Al", 0.5, 0.0, 0.2533], ["In", 0.75, 0.25, 0.2533], ["Al", 0.5, 0.5, 0.2533], ["In", 0.75, 0.75, 0.2533], ["As", 0.1142, 0.375, 0.2111], ["As", 0.3858, 0.125, 0.2111], ["As", 0.1142, 0.875, 0.2111], ["As", 0.3858, 0.625, 0.2111], ["As", 0.6142, 0.375, 0.2111], ["As", 0.8858, 0.125, 0.2111], ["As", 0.6142, 0.875, 0.2111], ["As", 0.8858, 0.625, 0.2111], ["Al", 0.0, 0.25, 0.1689], ["In", 0.25, 0.0, 0.1689], ["Al", 0.0, 0.75, 0.1689], ["In", 0.25, 0.5, 0.1689], ["Al", 0.5, 0.25, 0.1689], ["In", 0.75, 0.0, 0.1689], ["Al", 0.5, 0.75, 0.1689], ["In", 0.75, 0.5, 0.1689], ["As", 0.1142, 0.125, 0.1267], ["As", 0.3858, 0.375, 0.1267], ["As", 0.1142, 0.625, 0.1267], ["As", 0.3858, 0.875, 0.1267], ["As", 0.6142, 0.125, 0.1267], ["As", 0.8858, 0.375, 0.1267], ["As", 0.6142, 0.625, 0.1267], ["As", 0.8858, 0.875, 0.1267], ["Al", 0.0039, 0.0032, 0.0835], ["In", 0.2583, 0.2406, 0.0821], ["Al", 0.0042, 0.503, 0.0856], ["In", 0.2451, 0.7523, 0.0836], ["Al", 0.497, 0.9999, 0.0818], ["In", 0.755, 0.2449, 0.0852], ["Al", 0.5014, 0.503, 0.0861], ["In", 0.7422, 0.7518, 0.0844], ["As", 0.1328, 0.3893, 0.0451], ["As", 0.3947, 0.1208, 0.0337], ["As", 0.1157, 0.8812, 0.0392], ["As", 0.3837, 0.6209, 0.0439], ["As", 0.62, 0.3799, 0.0459], ["As", 0.901, 0.138, 0.0395], ["As", 0.6046, 0.8695, 0.0377], ["As", 0.8844, 0.6287, 0.0449], ["Al", 0.0198, 0.2906, 0.9983], ["In", 0.265, 0.9751, 0.9902], ["Al", 0.9705, 0.7734, 0.0009], ["In", 0.3009, 0.4642, 0.9978], ["Al", 0.5288, 0.2631, 0.9963], ["In", 0.7797, 0.9758, 0.01], ["Al", 0.467, 0.7445, 0.9957], ["In", 0.8004, 0.4501, 0.0105], ["O", 0.7699, 0.4538, 0.7633], ["Mg", 0.0016, 0.9647, 0.9431], ["O", 0.2736, 0.2708, 0.5522], ["O", 0.2398, 0.2842, 0.7491], ["Mg", 0.6681, 0.196, 0.8579], ["Mg", 0.9682, 0.6105, 0.5671], ["Mg", 0.2879, 0.9055, 0.6797], ["Mg", 0.079, 0.6073, 0.7952], ["Mg", 0.1871, 0.4915, 0.4731], ["O", 0.0316, 0.5017, 0.7509], ["O", 0.7733, 0.5214, 0.6862], ["O", 0.4739, 0.3189, 0.6133], ["Mg", 0.7997, 0.1752, 0.5345], ["N", 0.8228, 0.1869, 0.7495], ["N", 0.8334, 0.5717, 0.5255], ["N", 0.2782, 0.347, 0.6686], ["Mg", 0.3451, 0.3654, 0.508], ["O", 0.3562, 0.083, 0.6784], ["Mg", 0.8875, 0.4553, 0.7231], ["O", 0.6898, 0.4262, 0.6093], ["Mg", 0.6413, 0.6211, 0.6918], ["O", 0.5789, 0.6565, 0.7438], ["Mg", 0.3197, 0.406, 0.7244], ["O", 0.443, 0.4493, 0.7687], ["O", 0.7827, 0.6685, 0.9145], ["O", 0.973, 0.2055, 0.5314], ["O", 0.5636, 0.9106, 0.8089], ["Mg", 0.4434, 0.7486, 0.656], ["O", 0.1054, 0.7462, 0.7635], ["O", 0.8614, 0.4393, 0.449], ["O", 0.3063, 0.0015, 0.7649], ["Mg", 0.1505, 0.6395, 0.9367], ["Mg", 0.8977, 0.8363, 0.6793], ["O", 0.5231, 0.2157, 0.8873], ["Mg", 0.589, 0.3413, 0.4991], ["Mg", 0.2404, 0.5393, 0.8788], ["O", 0.0926, 0.2154, 0.8058], ["Mg", 0.4785, 0.2794, 0.7739], ["O", 0.0571, 0.4801, 0.5541], ["Mg", 0.7884, 0.7921, 0.6107], ["O", 0.084, 0.0193, 0.5916], ["Mg", 0.5575, 0.8788, 0.8659], ["N", 0.9442, 0.6763, 0.8263], ["Mg", 0.0897, 0.307, 0.6571], ["Mg", 0.1959, 0.9817, 0.471], ["O", 0.5031, 0.7304, 0.8836], ["O", 0.9516, 0.8245, 0.5232], ["O", 0.8602, 0.4104, 0.8367], ["Mg", 0.0994, 0.3227, 0.5485], ["Mg", 0.5062, 0.6104, 0.8452], ["O", 0.5926, 0.4784, 0.9054], ["N", 0.3949, 0.1889, 0.8167], ["Mg", 0.1655, 0.2917, 0.8509], ["O", 0.6214, 0.3293, 0.8197], ["N", 0.1449, 0.7239, 0.5735], ["Mg", 0.9487, 0.8153, 0.7831], ["Mg", 0.7755, 0.3055, 0.7908], ["Mg", 0.0453, 0.0103, 0.7151], ["Mg", 0.3854, 0.7502, 0.9228], ["Mg", 0.7861, 0.7206, 0.8554], ["Mg", 0.4551, 0.5952, 0.519], ["Mg", 0.4243, 0.9083, 0.4943], ["Mg", 0.3142, 0.1417, 0.5114], ["Mg", 0.2416, 0.7965, 0.5248], ["Mg", 0.0959, 0.1668, 0.9181], ["Mg", 0.2997, 0.3606, 0.6092], ["Mg", 0.4625, 0.0371, 0.7206], ["O", 0.6341, 0.0229, 0.7183], ["O", 0.0947, 0.3606, 0.4887], ["O", 0.9728, 0.8807, 0.8954], ["Mg", 0.82, 0.8305, 0.9216], ["Mg", 0.4146, 0.6237, 0.7513], ["Mg", 0.3167, 0.5511, 0.6635], ["Mg", 0.1704, 0.8979, 0.7808], ["O", 0.8453, 0.635, 0.6042], ["Mg", 0.6362, 0.9, 0.6801], ["O", 0.1674, 0.0029, 0.9375], ["N", 0.9103, 0.3728, 0.9711], ["Mg", 0.9124, 0.596, 0.9374], ["O", 0.7082, 0.7468, 0.4787], ["Mg", 0.3258, 0.4954, 0.809], ["Mg", 0.7047, 0.4435, 0.8619], ["O", 0.0209, 0.977, 0.7695], ["O", 0.9977, 0.6894, 0.6829], ["O", 0.4579, 0.2364, 0.5101], ["O", 0.9304, 0.1124, 0.9231], ["Mg", 0.8333, 0.5512, 0.8039], ["Mg", 0.4373, 0.4912, 0.9291], ["O", 0.828, 0.1064, 0.5925], ["O", 0.2487, 0.2084, 0.8933], ["Mg", 0.6667, 0.1901, 0.7145], ["O", 0.4624, 0.8844, 0.6875], ["Mg", 0.9828, 0.1485, 0.583], ["Mg", 0.0382, 0.8649, 0.5719], ["Mg", 0.0158, 0.7463, 0.4755], ["N", 0.1609, 0.4686, 0.8267], ["Mg", 0.8057, 0.7402, 0.5267], ["O", 0.3798, 0.0895, 0.5968], ["Mg", 0.916, 0.1978, 0.7003], ["Mg", 0.8901, 0.2625, 0.8667], ["O", 0.7599, 0.0145, 0.5162], ["Mg", 0.5375, 0.7696, 0.5668], ["Mg", 0.6177, 0.5122, 0.776], ["Mg", 0.0584, 0.1984, 0.4822], ["O", 0.9368, 0.3528, 0.6774], ["O", 0.56, 0.5965, 0.5665], ["N", 0.8867, 0.0096, 0.6854], ["N", 0.2803, 0.9774, 0.5223], ["O", 0.1054, 0.2541, 0.6035], ["Mg", 0.7296, 0.5477, 0.5734], ["O", 0.176, 0.87, 0.8357], ["Mg", 0.0572, 0.769, 0.8636], ["O", 0.1245, 0.2647, 0.9629], ["Mg", 0.8649, 0.6237, 0.6582], ["Mg", 0.0035, 0.4759, 0.8568], ["O", 0.7866, 0.8708, 0.7743], ["O", 0.4133, 0.7577, 0.521], ["Mg", 0.6772, 0.0034, 0.5726], ["Mg", 0.641, 0.7693, 0.7826], ["O", 0.4948, 0.6528, 0.9566], ["O", 0.2661, 0.7245, 0.6591], ["N", 0.8814, 0.8768, 0.9753], ["Mg", 0.6531, 0.8948, 0.5015], ["O", 0.2807, 0.5682, 0.7211], ["Mg", 0.0173, 0.9941, 0.642], ["N", 0.7334, 0.8912, 0.8734], ["Mg", 0.3894, 0.9511, 0.5659], ["O", 0.9016, 0.8683, 0.4436], ["Mg", 0.7148, 0.5633, 0.4827], ["N", 0.4314, 0.349, 0.9671], ["Mg", 0.4605, 0.2087, 0.5689], ["O", 0.0275, 0.0376, 0.4644], ["Mg", 0.5989, 0.3145, 0.9244], ["O", 0.3971, 0.4775, 0.8611], ["O", 0.2963, 0.5225, 0.5161], ["O", 0.081, 0.1596, 0.6902], ["N", 0.8195, 0.1247, 0.8355], ["Mg", 0.7278, 0.9677, 0.8188], ["Mg", 0.7705, 0.0781, 0.6444], ["O", 0.7043, 0.8201, 0.5633], ["O", 0.626, 0.1761, 0.5621], ["Mg", 0.7929, 0.0096, 0.7375], ["O", 0.0481, 0.5828, 0.4592], ["O", 0.0344, 0.5491, 0.905], ["Mg", 0.2008, 0.5571, 0.5612], ["N", 0.4245, 0.8334, 0.6064], ["N", 0.5489, 0.4979, 0.4792], ["O", 0.5024, 0.2282, 0.7208], ["Mg", 0.9498, 0.1238, 0.7922], ["Mg", 0.4321, 0.2477, 0.6661], ["Mg", 0.3855, 0.129, 0.874], ["Mg", 0.2224, 0.9185, 0.8893], ["O", 0.6369, 0.985, 0.6305], ["O", 0.3349, 0.4034, 0.449], ["O", 0.1239, 0.9132, 0.6771], ["O", 0.3801, 0.6595, 0.8069], ["O", 0.2198, 0.1586, 0.4663], ["Mg", 0.9542, 0.463, 0.5026], ["Mg", 0.9037, 0.9629, 0.4958], ["O", 0.7109, 0.2308, 0.6606], ["Mg", 0.783, 0.3851, 0.6548], ["Mg", 0.4642, 0.9894, 0.635], ["N", 0.7151, 0.2402, 0.4872], ["Mg", 0.5226, 0.4974, 0.612], ["O", 0.3871, 0.9561, 0.8668], ["Mg", 0.0689, 0.4066, 0.9327], ["Mg", 0.5989, 0.1126, 0.5039], ["O", 0.6533, 0.2295, 0.97], ["N", 0.2344, 0.7256, 0.8942], ["O", 0.7492, 0.295, 0.8967], ["O", 0.3732, 0.8394, 0.9721], ["O", 0.7419, 0.7652, 0.6686], ["Mg", 0.1011, 0.7654, 0.6456], ["O", 0.4965, 0.5912, 0.6613], ["O", 0.5541, 0.9917, 0.4641], ["Mg", 0.2484, 0.1589, 0.7858], ["Mg", 0.1099, 0.3655, 0.776], ["Mg", 0.3127, 0.7705, 0.8425], ["Mg", 0.2847, 0.2998, 0.9392], ["O", 0.311, 0.532, 0.6048], ["O", 0.0245, 0.6797, 0.968], ["Mg", 0.2393, 0.1934, 0.7002], ["Mg", 0.2956, 0.7192, 0.6025], ["O", 0.5367, 0.9601, 0.5373], ["Mg", 0.6186, 0.6416, 0.9174], ["N", 0.2471, 0.485, 0.9378], ["Mg", 0.6455, 0.2685, 0.6083], ["O", 0.0369, 0.3132, 0.8864], ["O", 0.9497, 0.8452, 0.6229], ["Mg", 0.1163, 0.6342, 0.7207], ["Mg", 0.8136, 0.2339, 0.9459], ["N", 0.6725, 0.6094, 0.825], ["O", 0.3534, 0.9164, 0.4397], ["Mg", 0.4223, 0.0065, 0.809], ["Mg", 0.2163, 0.122, 0.5879], ["Mg", 0.8682, 0.012, 0.8784], ["Mg", 0.4706, 0.3265, 0.8491], ["O", 0.1701, 0.8032, 0.4724]]}, "structure_after_r2scan": {"lattice_angstrom": [[11.771, 0.0, 0.0], [0.0, 11.771, 0.0], [0.0, 0.0, 34.851]], "sites_fractional": [["Al", 0.9829, 0.9808, 0.4196], ["In", 0.2668, 0.2614, 0.4195], ["Al", 0.9837, 0.495, 0.4225], ["In", 0.2623, 0.7711, 0.4187], ["Al", 0.48, 0.985, 0.4195], ["In", 0.7718, 0.2788, 0.4348], ["Al", 0.4714, 0.4784, 0.433], ["In", 0.766, 0.7764, 0.4207], ["As", 0.1104, 0.373, 0.3811], ["As", 0.3956, 0.1328, 0.3782], ["As", 0.1135, 0.8774, 0.3765], ["As", 0.3901, 0.6226, 0.3847], ["As", 0.6106, 0.3714, 0.3866], ["As", 0.8803, 0.1334, 0.3846], ["As", 0.6121, 0.8739, 0.3787], ["As", 0.8809, 0.6276, 0.3801], ["Al", 0.9973, 0.247, 0.3386], ["In", 0.2541, 0.0065, 0.3374], ["Al", 0.9985, 0.7488, 0.3369], ["In", 0.2502, 0.5009, 0.3396], ["Al", 0.5101, 0.2572, 0.3379], ["In", 0.7518, 0.0063, 0.3389], ["Al", 0.4996, 0.746, 0.338], ["In", 0.7408, 0.4943, 0.3403], ["As", 0.1142, 0.125, 0.2955], ["As", 0.3858, 0.375, 0.2955], ["As", 0.1142, 0.625, 0.2955], ["As", 0.3858, 0.875, 0.2955], ["As", 0.6142, 0.125, 0.2955], ["As", 0.8858, 0.375, 0.2955], ["As", 0.6142, 0.625, 0.2955], ["As", 0.8858, 0.875, 0.2955], ["Al", 0.0, 0.0, 0.2533], ["In", 0.25, 0.25, 0.2533], ["Al", 0.0, 0.5, 0.2533], ["In", 0.25, 0.75, 0.2533], ["Al", 0.5, 0.0, 0.2533], ["In", 0.75, 0.25, 0.2533], ["Al", 0.5, 0.5, 0.2533], ["In", 0.75, 0.75, 0.2533], ["As", 0.1142, 0.375, 0.2111], ["As", 0.3858, 0.125, 0.2111], ["As", 0.1142, 0.875, 0.2111], ["As", 0.3858, 0.625, 0.2111], ["As", 0.6142, 0.375, 0.2111], ["As", 0.8858, 0.125, 0.2111], ["As", 0.6142, 0.875, 0.2111], ["As", 0.8858, 0.625, 0.2111], ["Al", 0.0, 0.25, 0.1689], ["In", 0.25, 0.0, 0.1689], ["Al", 0.0, 0.75, 0.1689], ["In", 0.25, 0.5, 0.1689], ["Al", 0.5, 0.25, 0.1689], ["In", 0.75, 0.0, 0.1689], ["Al", 0.5, 0.75, 0.1689], ["In", 0.75, 0.5, 0.1689], ["As", 0.1142, 0.125, 0.1267], ["As", 0.3858, 0.375, 0.1267], ["As", 0.1142, 0.625, 0.1267], ["As", 0.3858, 0.875, 0.1267], ["As", 0.6142, 0.125, 0.1267], ["As", 0.8858, 0.375, 0.1267], ["As", 0.6142, 0.625, 0.1267], ["As", 0.8858, 0.875, 0.1267], ["Al", 0.0054, 0.0004, 0.083], ["In", 0.2567, 0.2416, 0.0817], ["Al", 0.0068, 0.4997, 0.085], ["In", 0.2472, 0.7483, 0.0832], ["Al", 0.4962, 0.0005, 0.082], ["In", 0.7553, 0.244, 0.0848], ["Al", 0.5019, 0.5017, 0.0854], ["In", 0.7439, 0.75, 0.0846], ["As", 0.1348, 0.3891, 0.043], ["As", 0.3898, 0.1165, 0.0335], ["As", 0.1111, 0.8712, 0.0391], ["As", 0.3845, 0.6174, 0.0425], ["As", 0.6164, 0.3741, 0.0449], ["As", 0.901, 0.1347, 0.039], ["As", 0.6057, 0.8706, 0.0392], ["As", 0.8807, 0.6205, 0.0451], ["Al", 0.0175, 0.2835, 0.9984], ["In", 0.2596, 0.9657, 0.9907], ["Al", 0.9661, 0.759, 0.0004], ["In", 0.3106, 0.4568, 0.9949], ["Al", 0.5279, 0.2515, 0.9958], ["In", 0.7804, 0.9705, 0.0089], ["Al", 0.4733, 0.7506, 0.9974], ["In", 0.7958, 0.4436, 0.0094], ["O", 0.77, 0.4407, 0.7628], ["Mg", 0.9981, 0.9505, 0.9434], ["O", 0.2752, 0.2645, 0.5557], ["O", 0.2558, 0.2694, 0.7498], ["Mg", 0.6681, 0.1816, 0.8577], ["Mg", 0.9773, 0.6187, 0.5648], ["Mg", 0.2979, 0.8977, 0.6805], ["Mg", 0.0744, 0.5918, 0.7949], ["Mg", 0.1998, 0.4981, 0.4711], ["O", 0.0393, 0.4853, 0.7494], ["O", 0.7793, 0.5139, 0.6857], ["O", 0.4778, 0.3234, 0.6129], ["Mg", 0.8028, 0.1771, 0.5314], ["N", 0.8292, 0.1774, 0.75], ["N", 0.8398, 0.581, 0.5218], ["N", 0.2802, 0.334, 0.6679], ["Mg", 0.3169, 0.3537, 0.5066], ["O", 0.3619, 0.0693, 0.6766], ["Mg", 0.8899, 0.4419, 0.7233], ["O", 0.7059, 0.4153, 0.6061], ["Mg", 0.6465, 0.6121, 0.6922], ["O", 0.578, 0.6392, 0.7437], ["Mg", 0.304, 0.4039, 0.7212], ["O", 0.4344, 0.436, 0.7677], ["O", 0.7826, 0.6482, 0.9145], ["O", 0.9791, 0.2088, 0.5293], ["O", 0.5602, 0.8932, 0.8082], ["Mg", 0.4589, 0.7469, 0.6525], ["O", 0.0974, 0.7311, 0.7635], ["O", 0.8986, 0.4046, 0.4491], ["O", 0.2906, 0.9811, 0.7664], ["Mg", 0.1495, 0.6249, 0.9377], ["Mg", 0.9098, 0.8304, 0.678], ["O", 0.5206, 0.1999, 0.886], ["Mg", 0.5798, 0.3492, 0.4951], ["Mg", 0.2314, 0.528, 0.8785], ["O", 0.0925, 0.2009, 0.8051], ["Mg", 0.4324, 0.2619, 0.7666], ["O", 0.0587, 0.4821, 0.5513], ["Mg", 0.7986, 0.7871, 0.6106], ["O", 0.086, 0.0243, 0.5911], ["Mg", 0.5546, 0.8604, 0.8654], ["N", 0.9397, 0.6605, 0.8262], ["Mg", 0.0951, 0.3002, 0.6582], ["Mg", 0.2044, 0.9784, 0.469], ["O", 0.4979, 0.7124, 0.8833], ["O", 0.9627, 0.825, 0.5225], ["O", 0.8597, 0.3938, 0.8365], ["Mg", 0.1039, 0.3236, 0.5498], ["Mg", 0.5053, 0.5934, 0.8452], ["O", 0.5896, 0.4633, 0.9053], ["N", 0.3892, 0.1697, 0.8153], ["Mg", 0.167, 0.2754, 0.851], ["O", 0.6287, 0.319, 0.8223], ["N", 0.1527, 0.7241, 0.572], ["Mg", 0.9427, 0.7986, 0.7833], ["Mg", 0.7764, 0.2935, 0.7913], ["Mg", 0.0539, 0.0004, 0.7161], ["Mg", 0.3887, 0.7364, 0.9253], ["Mg", 0.7815, 0.7028, 0.8558], ["Mg", 0.4561, 0.5887, 0.5178], ["Mg", 0.4305, 0.9006, 0.4919], ["Mg", 0.3187, 0.1332, 0.5128], ["Mg", 0.2478, 0.7923, 0.5228], ["Mg", 0.092, 0.1508, 0.9181], ["Mg", 0.3064, 0.3646, 0.6099], ["Mg", 0.4818, 0.0331, 0.7152], ["O", 0.6479, 0.0165, 0.7165], ["O", 0.138, 0.3542, 0.4912], ["O", 0.9692, 0.8647, 0.8962], ["Mg", 0.8176, 0.8108, 0.9221], ["Mg", 0.4136, 0.6112, 0.7519], ["Mg", 0.3276, 0.5589, 0.6619], ["Mg", 0.1622, 0.8789, 0.7825], ["O", 0.8554, 0.6301, 0.6031], ["Mg", 0.6493, 0.8948, 0.6783], ["O", 0.1632, 0.989, 0.9379], ["N", 0.9099, 0.3672, 0.9703], ["Mg", 0.912, 0.5732, 0.9378], ["O", 0.7102, 0.7588, 0.478], ["Mg", 0.3233, 0.4822, 0.8096], ["Mg", 0.703, 0.4258, 0.8624], ["O", 0.0141, 0.9619, 0.7694], ["O", 0.007, 0.6815, 0.6806], ["O", 0.4525, 0.2415, 0.5096], ["O", 0.926, 0.0982, 0.9232], ["Mg", 0.828, 0.5363, 0.8046], ["Mg", 0.4265, 0.4569, 0.9197], ["O", 0.8232, 0.139, 0.5933], ["O", 0.2466, 0.19, 0.8939], ["Mg", 0.6741, 0.1851, 0.7155], ["O", 0.477, 0.8781, 0.6858], ["Mg", 0.9827, 0.154, 0.5825], ["Mg", 0.0498, 0.8671, 0.571], ["Mg", 0.019, 0.7414, 0.4743], ["N", 0.1586, 0.4533, 0.8263], ["Mg", 0.8117, 0.7513, 0.5259], ["O", 0.3853, 0.0866, 0.5952], ["Mg", 0.9234, 0.1877, 0.7012], ["Mg", 0.8883, 0.2447, 0.8674], ["O", 0.775, 0.0138, 0.5161], ["Mg", 0.5476, 0.7671, 0.5628], ["Mg", 0.615, 0.4925, 0.7763], ["Mg", 0.0722, 0.2013, 0.4814], ["O", 0.9412, 0.3422, 0.6782], ["O", 0.5728, 0.5889, 0.5633], ["N", 0.8955, 0.0044, 0.6845], ["N", 0.2872, 0.9683, 0.52], ["O", 0.1016, 0.2562, 0.6042], ["Mg", 0.7441, 0.5423, 0.5712], ["O", 0.1707, 0.8495, 0.8372], ["Mg", 0.051, 0.752, 0.864], ["O", 0.1201, 0.249, 0.9632], ["Mg", 0.8718, 0.6155, 0.6574], ["Mg", 0.0019, 0.457, 0.8565], ["O", 0.7841, 0.8561, 0.7739], ["O", 0.4175, 0.7503, 0.5183], ["Mg", 0.6765, 0.9964, 0.5703], ["Mg", 0.6396, 0.7522, 0.7824], ["O", 0.5118, 0.6635, 0.9596], ["O", 0.2809, 0.7277, 0.6572], ["N", 0.8784, 0.864, 0.9756], ["Mg", 0.6617, 0.9113, 0.4947], ["O", 0.2819, 0.5666, 0.7183], ["Mg", 0.0285, 0.9915, 0.6424], ["N", 0.7299, 0.8721, 0.8736], ["Mg", 0.3969, 0.9488, 0.5637], ["O", 0.9074, 0.8692, 0.4432], ["Mg", 0.7018, 0.5855, 0.4862], ["N", 0.4307, 0.3326, 0.9651], ["Mg", 0.4619, 0.2148, 0.5696], ["O", 0.0368, 0.0398, 0.4626], ["Mg", 0.5967, 0.2972, 0.924], ["O", 0.3948, 0.4565, 0.8606], ["O", 0.3015, 0.5194, 0.5162], ["O", 0.0897, 0.1514, 0.6919], ["N", 0.8179, 0.1067, 0.836], ["Mg", 0.7247, 0.9503, 0.8187], ["Mg", 0.7775, 0.0766, 0.6447], ["O", 0.7136, 0.8195, 0.5648], ["O", 0.62, 0.1646, 0.5603], ["Mg", 0.8023, 0.9993, 0.7376], ["O", 0.0548, 0.5759, 0.4584], ["O", 0.0361, 0.5341, 0.904], ["Mg", 0.2044, 0.5567, 0.5603], ["N", 0.4367, 0.8302, 0.6032], ["N", 0.5524, 0.5077, 0.4756], ["O", 0.5046, 0.2117, 0.7185], ["Mg", 0.9469, 0.1104, 0.7928], ["Mg", 0.4411, 0.2465, 0.6642], ["Mg", 0.3828, 0.1118, 0.8729], ["Mg", 0.2183, 0.8995, 0.8908], ["O", 0.6467, 0.9828, 0.6292], ["O", 0.3409, 0.4074, 0.4463], ["O", 0.1325, 0.9063, 0.677], ["O", 0.3774, 0.6447, 0.8076], ["O", 0.2327, 0.1546, 0.4658], ["Mg", 0.9597, 0.4672, 0.5015], ["Mg", 0.9187, 0.9644, 0.4956], ["O", 0.7137, 0.2266, 0.6615], ["Mg", 0.7892, 0.3769, 0.6543], ["Mg", 0.4722, 0.9836, 0.6325], ["N", 0.7078, 0.2448, 0.4878], ["Mg", 0.5423, 0.4879, 0.6103], ["O", 0.3834, 0.9368, 0.8658], ["Mg", 0.0712, 0.391, 0.9319], ["Mg", 0.5887, 0.1219, 0.5041], ["O", 0.6527, 0.2159, 0.9704], ["N", 0.2365, 0.7103, 0.8964], ["O", 0.7483, 0.2795, 0.8972], ["O", 0.3725, 0.8364, 0.9731], ["O", 0.7531, 0.759, 0.668], ["Mg", 0.1117, 0.7608, 0.6443], ["O", 0.5073, 0.5873, 0.6584], ["O", 0.5545, 0.0031, 0.4619], ["Mg", 0.2395, 0.1356, 0.7859], ["Mg", 0.1118, 0.3501, 0.7766], ["Mg", 0.3163, 0.7582, 0.8449], ["Mg", 0.2805, 0.2768, 0.9411], ["O", 0.3084, 0.5329, 0.6049], ["O", 0.0208, 0.665, 0.9677], ["Mg", 0.2498, 0.1801, 0.699], ["Mg", 0.3055, 0.719, 0.6002], ["O", 0.5443, 0.9512, 0.5336], ["Mg", 0.617, 0.6247, 0.9188], ["N", 0.2452, 0.4662, 0.9363], ["Mg", 0.6775, 0.2506, 0.6037], ["O", 0.0365, 0.2967, 0.886], ["O", 0.9601, 0.8438, 0.6216], ["Mg", 0.1158, 0.6247, 0.7203], ["Mg", 0.813, 0.2231, 0.9463], ["N", 0.6692, 0.5944, 0.8244], ["O", 0.3592, 0.9129, 0.4373], ["Mg", 0.4171, 0.9878, 0.8073], ["Mg", 0.2202, 0.1283, 0.591], ["Mg", 0.8627, 0.9943, 0.8791], ["Mg", 0.4732, 0.3045, 0.8444], ["O", 0.1741, 0.7973, 0.4704]]}, "definitions": "The barrier for holes is the channel's valence edge less the insulator's, and that for electrons is the insulator's conduction edge less the channel's. By our own rule, the glass's valence edge passes over one filled level for every 20 anions, which in oxides usually puts it 0.2 to 0.7 eV under the highest, and with nitrogen can put it further. Its conduction edge passes over up to as many empty levels that are spread over fewer than ten atoms.", "run_times": ["r²SCAN and HSE06 on the channel's crystal in our DFT code (8 atoms): 322 s on 16 vCPUs (Intel Xeon).", "melt, quench and vibrations of the glass with PET-MAD, 6 runs (136 atoms): 2,658 to 3,147 s each on 4 vCPUs (AMD EPYC).", "r²SCAN relaxation of the glass in our DFT code, 6 runs (136 atoms): 67 to 724 s each on 16 vCPUs (AMD EPYC, Intel Xeon).", "levels of the glass in our DFT code, once with HSE06 and twice with dielectric-dependent PBE0, 6 runs (136 atoms): 313 to 885 s each on 16 vCPUs (AMD EPYC, Intel Xeon).", "melt and quench of the insulator on the channel with PET-MAD, 10 runs (286 atoms): 652 to 2,555 s each on 16 vCPUs (AMD EPYC, Intel Xeon).", "r²SCAN relaxation of the stack in our DFT code, 10 runs (286 atoms): 319 to 867 s each on 16 vCPUs (AMD EPYC, Intel Xeon)."]}